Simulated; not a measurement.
{"formula": "Ba3Dy2P4S16", "space_group": "Pbcn", "property": "the gap in a hybrid that is tuned to an exact condition in this crystal", "method": {"name": "an optimally tuned hybrid, starting from the crystal as relaxed in r²SCAN", "program": "Our DFT code; Quantum ESPRESSO 7.5 and the patched development version 8.0dev_s227 for the tuning; Wannier90 4.0.3", "run_in": "an optimally tuned hybrid", "in_general": "It is a PBE-based variant of Wing et al.'s hybrid (arXiv:2012.03278). Exact exchange has a share 1/ε∞ at long range. At short range it is tuned until removing an electron from a valence Wannier function costs its level's depth. Elements beyond Ni bring spin–orbit coupling. On 16 simple solids' measured cells, ours missed measured gaps by 0.13 eV on average, 0.4 at worst, allowing for omitted zero-point motion. Quantum ESPRESSO gives the energies, Wannier90 the function, pydefect the images' term and our DFT code the bands. Our own scripts find the share and the function's level and spread, and take spin–orbit coupling and off-mesh edges from a simpler hybrid.", "caveats": ["With r²SCAN's permittivity in place of a hybrid's, this version's gaps lay 0.1 eV under the published method's on average in 16 solids, and 0.3 eV under at most.", "Our PAW files hold the 4f electrons of Dy in the core, as those of a trivalent ion, so its 4f moments and levels are left out unless a method treats that shell by name."]}, "notes": ["The crystal as relaxed in r²SCAN was calculated, with no atom moved, in a hybrid based on PBE whose share of exact exchange changes smoothly with the distance between electrons, from one value to another, and is half-way at 1.3 Å. That distance, set by a range parameter of 0.2 per bohr, is held fixed. Quantum ESPRESSO and Wannier90 tuned the share, and our DFT code gave the bands.", "The 4f electrons of Dy are held in the core, so this is the gap between the other bands, and any 4f level inside it is missed. The hybrid's stated error wasn't measured on such crystals.", "Our DFT code can't include spin–orbit coupling with that core."], "structure": {"cell": {"a": 19.276, "b": 10.348, "c": 12.7}, "sites": [["Ba", "4c", 0, 0.117, 0.25], ["Ba", "8d", 0.2271, 0.2106, 0.6083], ["Dy", "8d", 0.0733, 0.372, 0.8875], ["P", "8d", 0.1025, 0.4954, 0.1399], ["P", "8d", 0.131, 0.0632, 0.9515], ["S", "8d", 0.0166, 0.388, 0.0992], ["S", "8d", 0.0322, 0.1201, 0.9149], ["S", "8d", 0.0685, 0.3206, 0.6696], ["S", "8d", 0.1469, 0.07, 0.1121], ["S", "8d", 0.15, 0.1145, 0.3941], ["S", "8d", 0.1517, 0.4341, 0.2694], ["S", "8d", 0.1673, 0.4949, 0.5144], ["S", "8d", 0.1915, 0.2087, 0.8861]], "relaxed_in": "r²SCAN", "starting_structure": "a measured one from the Crystallography Open Database"}, "values": {"band_gap_by_the_optimally_tuned_hybrid_in_eV": 4.24, "excess_of_the_least_direct_gap_over_the_band_gap_by_the_optimally_tuned_hybrid_in_eV": 0.01, "tuned_share_of_exact_exchange_at_short_range_in_%": 35.8, "spread_of_the_Wannier_function_that_it's_tuned_on_in_Å²": 2.16}, "notes_on_the_results": {"notes": ["At long range the share is 21.1%, the inverse of the electronic permittivity, which by perturbation theory in r²SCAN is 4.73, the mean of the principal values 4.59, 4.74 and 4.88.", "The share at short range was tuned on a Wannier function of the topmost isolated valence bands (44 per formula unit). Of the functions nearest to S, which make up 99% of the levels near the valence top, it had the highest mean level in a first trial. Its centre is at S, and its spread is 2.16 Å².", "In exact theory, taking an electron out of the highest filled level costs just that level's depth. A solid's bands are too spread out to show whether a hybrid obeys this, so it is asked of the function. In a cell of 100 atoms, with 0.28 eV added for the hole's periodic images, taking the electron out cost 0.16 eV more than the depth at a share of 28%, and 0.02 eV more than the depth at a share of 35%. A straight line through those gives the tuned share, 35.8%. An error of a tenth in the images' term would move that by 1.3 points.", "Band gap in the tuned hybrid, without spin–orbit coupling: 4.24 eV, indirect, from Γ to a point near k = (0.03, 0.27, 0.27). At their nearest, the two edges' k-points lie 0.21 Å⁻¹ apart. The least direct gap is 4.26 eV, at a point near k = (0, 0, 0.17). Here k is in the reciprocal axes of the conventional cell."]}, "run_times": {"this_calculation": ["Our DFT code, r²SCAN DFPT permittivity and Born charges with their ground state (100 atoms, 8 k-points, 48-point k-mesh for the field's response in a reduced basis): 40 min on 32 vCPUs (AMD EPYC).", "pydefect, image-charge correction: 2 s on 4 vCPUs (AMD EPYC).", "Our DFT code, PBE-based global hybrid single point with band energies (100 atoms, 2 k-points, bands at 2 k-points): 66 min on 32 vCPUs (AMD EPYC).", "Our DFT code, range-separated hybrid single point (100 atoms, 2 k-points): 13 min on 32 vCPUs (AMD EPYC)."]}}